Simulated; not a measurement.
{"formula": "GaAl7N8", "space_group": "Cm", "property": "a dopant's or impurity's charge states, levels and formation energy", "of": {"defect": "Ag on Ga's site"}, "series": ["Guests on Ga's site in GaAl7N8 (Cm)", "Ag on Ga's site in different crystals"], "results": {"r²SCAN": {"method": {"name": "r²SCAN supercell at one k-point, searched from several starting structures in PBEsol, corrected for its size, and set against HSE06's band edges, with the energies of the states that are stable or nearly so from a larger supercell of 128 atoms", "program": "VASP 6.6.1 for the supercells and the alignment of the band edges, and our DFT code for the host's permittivities, gap in HSE06 and competing phases, with our own scripts for the search, the relaxations and the size correction", "known_error": "As it's run here, against 33 measured levels of 4d and 5d metals on a site (21 in Si or Ge), this method was 0.18 eV off on average, or 14% of the gap (35% at worst), and mostly too high, where guessing mid-gap is 26% off. Any that it didn't find in the gap (5) count as at its edge. That passed our mark. The tests of the method as it's run here weren't blind: the calculation, and our rules for which values count, were refined after results on those cases had been seen, though nothing was fitted to them. Localised holes have come out as much as 0.8 eV too deep, which for Zn in Ga₂O₃ was 108% of the measured depth. Formation energies were checked only for 8 interstitial 3d metals in Si, and were 0.43 eV (16%) from measured ones on average, and mostly too low.", "formation_energies": "They are VASP's, all raised by 0.02 eV, which is our DFT code's difference from it on single points at a charge of −2, each with its own elements. That is because VASP's PAW files here are lighter."}, "values": {"host_band_gap_in_HSE06_eV": 5.23, "stable_charges": [0, -1, -2], "further_charges_may_be_stable": true, "transition_levels": [{"charges": "0/-1", "above_valence_band_eV": null, "below_conduction_band_eV": null}, {"charges": "-1/-2", "rests_on": "the carrier's orbital in the distorted cell without it, which avoids self-interaction", "above_valence_band_eV": 2.91, "below_conduction_band_eV": 2.32, "kind": "hole localised at the defect"}], "formation_energy_with_fermi_level_at_valence_band_top_eV": {"0": null, "-1": 7.86, "-2": 10.76}, "formation_energy_with_fermi_level_in_mid_gap_eV": 5.24, "growth_for_these_energies": {"favours_the_defect": "most", "chemical_potentials_from_elements_at_0_K_eV": {"Ag": 0.0, "Ga": -0.27}, "in_equilibrium_with": ["elemental Ag", "N₂ gas at 1000 K and 1 bar", "solid GaN from the Materials Project"]}, "unpaired_electrons": {"-1": 1, "-2": 0}, "capture_of_a_carrier": {"charge_before": -1, "captures": "electron", "zero_phonon_line_eV": 2.32, "relaxation_energy_eV": 0.62, "mean_phonon_energy_meV": 77, "huang_rhys_factor": 8.0, "classical_barrier_to_nonradiative_capture_eV": 1.17, "emission_peak_if_radiative_eV": 1.7, "emission_width_at_300_K_eV": 0.54}}, "bader_charges": {"method": "Bader's partition of r²SCAN's density in our DFT code, on VASP's structures and spins, in units of e. They are usually much smaller than formal charges.", "by_the_cell's_charge": {"−2": {"guest": 0.32, "atom_that_it_replaces": 1.65, "nearest_neighbours": [{"element": "N", "count": 4, "mean_charge": -2.34, "in_the_perfect_crystal": -2.29}]}}}, "second_code": {"method": "Our DFT code repeated the stable states in r²SCAN as single points on VASP's structures and spins, with its own PAW files and its own energies of the elements. It then searched each for a lower electronic state, with the spin free and the atoms held. The structures, the band edges, any change in a larger supercell and any hydrogen-like estimate are taken from the first calculation, so those aren't checked. For a localised carrier only the closed shell at its structure was repeated, since its energy is taken from that.", "levels_above_valence_band": {"(−1/−2)": {"VASP_eV": 2.91, "dft_eV": 2.88, "difference_as_percent_of_the_gap": -0.5}}, "formation_energy_from_the_elements_in_mid_gap": {"VASP_eV": 5.49, "dft_eV": 5.51, "difference_as_percent": 0.4}, "search_by_charge": {"−2": "It found no state more than 0.05 eV lower."}}}, "HSE06": {"method": {"name": "HSE06 supercell at one k-point, with the atoms relaxed from where r²SCAN left them after a search in PBEsol, and from its own state with a further hole, and corrected for its size, with r²SCAN's changes of energy in a larger supercell of 128 atoms", "program": "Our DFT code, after the semilocal runs in VASP 6.6.1, with our own scripts for the search, the relaxations and the size correction", "known_error": "As it's run here, against 33 measured levels of 4d and 5d metals on a site (21 in Si or Ge), this method was 0.12 eV off on average, or 10% of the gap (32% at worst), and mostly too high, where guessing mid-gap is 26% off. Any that it didn't find in the gap (6) count as at its edge. That passed our mark. The tests of the method as it's run here weren't blind: the calculation, and our rules for which values count, were refined after results on those cases had been seen, though nothing was fitted to them. It usually binds a localised hole less deeply than the study in r²SCAN does."}, "values": {"host_band_gap_eV": 5.23, "stable_charges": [1, 0, -1, -2], "further_charges_may_be_stable": true, "transition_levels": [{"charges": "+1/0", "above_valence_band_eV": 0.94, "below_conduction_band_eV": 4.29}, {"charges": "0/-1", "above_valence_band_eV": 1.73, "below_conduction_band_eV": 3.5}, {"charges": "-1/-2", "above_valence_band_eV": 2.46, "below_conduction_band_eV": 2.76}], "capture_of_a_carrier": {"charge_before": -1, "captures": "electron", "zero_phonon_line_eV": 2.76, "relaxation_energy_eV": 0.59, "mean_phonon_energy_meV": 76, "huang_rhys_factor": 7.7, "classical_barrier_to_nonradiative_capture_eV": 2.01, "emission_peak_if_radiative_eV": 2.18, "emission_width_at_300_K_eV": 0.53}}}, "DD-RSH-CAM": {"method": {"name": "DD-RSH-CAM supercell at one k-point, with the atoms relaxed from where r²SCAN left them after a search in PBEsol, and from its own state with a further hole, and corrected for its size, with r²SCAN's changes of energy in a larger supercell of 128 atoms", "program": "Our DFT code, after the semilocal runs in VASP 6.6.1, with our own scripts for the search, the relaxations and the size correction", "known_error": "As it's run here, against 31 measured levels of 4d and 5d metals on a site (21 in Si or Ge), this method was 0.17 eV off on average, or 13% of the gap (32% at worst), and mostly too high, where guessing mid-gap is 25% off. Any that it didn't find in the gap (6) count as at its edge. That passed our mark. It gave no value for 2 more. The tests of the method as it's run here weren't blind: the calculation, and our rules for which values count, were refined after results on those cases had been seen, though nothing was fitted to them. Localised holes have come out over 1 eV too deep, which for Li in MgO is over 150% of the measured depth."}, "values": {"host_band_gap_eV": 5.99, "stable_charges": [4, 1, 0, -1, -2], "further_charges_may_be_stable": true, "transition_levels": [{"charges": "+4/+1", "above_valence_band_eV": 0.31, "below_conduction_band_eV": 5.67}, {"charges": "+1/0", "above_valence_band_eV": 1.58, "below_conduction_band_eV": 4.41}, {"charges": "0/-1", "above_valence_band_eV": 2.3, "below_conduction_band_eV": 3.69}, {"charges": "-1/-2", "above_valence_band_eV": 2.95, "below_conduction_band_eV": 3.04}], "capture_of_a_carrier": {"charge_before": -1, "captures": "electron", "zero_phonon_line_eV": 3.04, "relaxation_energy_eV": 0.64, "mean_phonon_energy_meV": 77, "huang_rhys_factor": 8.4, "classical_barrier_to_nonradiative_capture_eV": 2.23, "emission_peak_if_radiative_eV": 2.4, "emission_width_at_300_K_eV": 0.55}}}}, "agreement": "The functionals r²SCAN, HSE06 and DD-RSH-CAM agree that this defect can turn negative (an acceptor level), but not on whether it can also turn positive (a donor level): in r²SCAN it is stable at a charge of 0, −1 and −2; in HSE06 at +1, 0, −1 and −2; in DD-RSH-CAM at +4, +1, 0, −1 and −2. A level counts here however deep it is, and needn't dope the crystal. In r²SCAN a state at a disputed charge isn't counted, so that difference may not be real. Further charges may be stable in each. Of the levels that can be compared, (−1/−2) differs most: r²SCAN, HSE06 and DD-RSH-CAM put it 56%, 47% and 49% of the way up their gaps, and differ by 9% of the gap. Levels that aren't settled in r²SCAN are left out of this comparison, and may differ more. These results aren't independent: the hybrids start from r²SCAN's structures and spins, from each other's, or from their own with a further hole, and try no other charge, and r²SCAN takes HSE06's band edges.", "formation_energy_from_the_elements_in_mid_gap": {"about": "The guest comes from its element at 0 K, and any atom that it replaces returns to its own, so no compound limits their chemical potentials. The Fermi level is in the middle of HSE06's gap, and each method has its own lowest charge there. The elements have r²SCAN's structures and magnetic orders in each method, but for weak moments and moves worth under 0.05 eV, and any change that r²SCAN found in a larger supercell is added in each, unless the notes on HSE06 say otherwise. Unless it's noted otherwise, the r²SCAN and rev-vdW-DF2 values are VASP's, shifted by our DFT code's difference from it on single points in r²SCAN. The HSE06 value comes from the same code and supercells as its levels, with no dispersion forces. The rev-vdW-DF2 value comes from single points in VASP on r²SCAN's structures and spins, at each charge within 0.5 eV of the lowest in r²SCAN. HSE06's and rev-vdW-DF2's formation energies haven't been checked against measurements. The charge in mid-gap is −1 in r²SCAN, −2 in HSE06.", "r²SCAN": {"program": "VASP, shifted towards our DFT code", "charge": -1, "energy_eV": 5.51}, "HSE06": {"program": "our DFT code", "charge": -2, "energy_eV": 5.64, "by_charge_with_fermi_level_at_valence_band_top_eV": {"+1": 5.74, "0": 6.68, "−1": 8.41, "−2": 10.87}}, "rev-vdW-DF2": {"no_value": "In r²SCAN the state in mid-gap has a localised carrier that this functional isn't expected to hold, so it wasn't run."}, "agreement": {"on_the_sign": "they agree", "spread_eV": 0.13, "spread_as_percent_of_the_mean_size": 2}}, "explaining_quantities": {"about": "These are for the first supercell, and the charges that came out stable, except those whose energy is only an estimate. Each functional relaxes from the last one's structure, and stops once it's predicted to gain under 8 meV more (16 in r²SCAN, after its first step), so distances may be a few hundredths of an Å off its own minimum, or still the last one's. One k-point can split bonds that should be equal, by as much as 6% for a soft centre in a narrow gap, and so a splitting of that size doesn't show a real distortion. A guest's move off its site may be false too. Orbitals are Kohn–Sham ones at the supercell's one k-point, which misses the band edges, and count from that functional's own valence-band top with no correction for the cell's charge, so they aren't transition levels. The nearest atoms needn't all be bonded.", "host_band_edges_on_r²SCAN's_structure_with_the_mean_potentials_aligned": {"r²SCAN": {"valence_band_top_eV": 0.0, "conduction_band_bottom_eV": 4.48}, "HSE06": {"valence_band_top_eV": -0.63, "conduction_band_bottom_eV": 4.59}}, "host_static_permittivity_in_r²SCAN_principal_values": [8.0, 8.0, 9.3], "r²SCAN": {"moments_and_shares": "within VASP's atomic spheres", "nearest_atoms_of_the_replaced_atom_Å": {"N": [1.94, 1.94, 1.94, 1.95]}, "by_charge": {"-1": {"nearest_atoms_Å": {"N": [2.13, 2.18, 2.18, 2.18]}, "guest_off_its_site_Å": 0.02, "largest_move_of_a_host_atom_Å": 0.25, "percent_of_the_trapped_carrier_on_the_guest": 52}, "-2": {"nearest_atoms_Å": {"N": [2.22, 2.24, 2.25, 2.25]}, "guest_off_its_site_Å": 0.12, "largest_move_of_a_host_atom_Å": 0.38, "the_cell's_moment_μB": 0, "highest_filled_orbital": {"eV": 1.46, "percent_on_the_guest": 42}, "lowest_empty_orbital": {"eV": 5.57, "percent_on_the_guest": 4}}}}, "HSE06": {"moments_and_shares": "Hirshfeld's and Voronoi's, in our DFT code", "nearest_atoms_of_the_replaced_atom_Å": {"N": [1.93, 1.93, 1.94, 1.95]}, "by_charge": {"+1": {"nearest_atoms_Å": {"N": [2.12, 2.12, 2.12, 2.13]}, "guest_off_its_site_Å": 0.01, "largest_move_of_a_host_atom_Å": 0.19, "the_cell's_moment_μB": 3, "moment_on_the_guest_μB": 0.62, "highest_filled_orbital": {"eV": -0.16, "percent_on_the_guest": 8}, "lowest_empty_orbital": {"eV": 1.62, "percent_on_the_guest": 21}}, "0": {"nearest_atoms_Å": {"N": [2.12, 2.12, 2.16, 2.17]}, "guest_off_its_site_Å": 0.09, "largest_move_of_a_host_atom_Å": 0.26, "the_cell's_moment_μB": 2, "moment_on_the_guest_μB": 0.48, "highest_filled_orbital": {"eV": 0.71, "percent_on_the_guest": 21}, "lowest_empty_orbital": {"eV": 1.96, "percent_on_the_guest": 24}}, "-1": {"nearest_atoms_Å": {"N": [2.14, 2.18, 2.18, 2.18]}, "guest_off_its_site_Å": 0.02, "largest_move_of_a_host_atom_Å": 0.26, "the_cell's_moment_μB": 1, "moment_on_the_guest_μB": 0.31, "highest_filled_orbital": {"eV": 1.1, "percent_on_the_guest": 22}, "lowest_empty_orbital": {"eV": 2.26, "percent_on_the_guest": 31}}, "-2": {"nearest_atoms_Å": {"N": [2.21, 2.22, 2.23, 2.23]}, "guest_off_its_site_Å": 0.1, "largest_move_of_a_host_atom_Å": 0.37, "the_cell's_moment_μB": 0, "highest_filled_orbital": {"eV": 1.38, "percent_on_the_guest": 28}, "lowest_empty_orbital": {"eV": 6.33, "percent_on_the_guest": 3}}}}, "DD-RSH-CAM": {"moments_and_shares": "Hirshfeld's and Voronoi's, in our DFT code", "nearest_atoms_of_the_replaced_atom_Å": {"N": [1.93, 1.93, 1.94, 1.95]}, "by_charge": {"+4": {"nearest_atoms_Å": {"N": [2.14, 2.2, 2.22], "Al": [2.73]}, "guest_off_its_site_Å": 0.74, "largest_move_of_a_host_atom_Å": 2.36, "the_cell's_moment_μB": 0, "highest_filled_orbital": {"eV": 0.27, "percent_on_the_guest": 15}, "lowest_empty_orbital": {"eV": 3.48, "percent_on_the_guest": 18}}, "+1": {"nearest_atoms_Å": {"N": [2.15, 2.15, 2.15, 2.15]}, "guest_off_its_site_Å": 0.0, "largest_move_of_a_host_atom_Å": 0.22, "the_cell's_moment_μB": 3, "moment_on_the_guest_μB": 0.51, "highest_filled_orbital": {"eV": -0.24, "percent_on_the_guest": 4}, "lowest_empty_orbital": {"eV": 2.78, "percent_on_the_guest": 18}}, "0": {"nearest_atoms_Å": {"N": [2.13, 2.14, 2.17, 2.18]}, "guest_off_its_site_Å": 0.08, "largest_move_of_a_host_atom_Å": 0.27, "the_cell's_moment_μB": 2, "moment_on_the_guest_μB": 0.42, "highest_filled_orbital": {"eV": 0.82, "percent_on_the_guest": 18}, "lowest_empty_orbital": {"eV": 3.04, "percent_on_the_guest": 22}}, "-1": {"nearest_atoms_Å": {"N": [2.15, 2.19, 2.19, 2.19]}, "guest_off_its_site_Å": 0.02, "largest_move_of_a_host_atom_Å": 0.26, "the_cell's_moment_μB": 1, "moment_on_the_guest_μB": 0.29, "highest_filled_orbital": {"eV": 1.14, "percent_on_the_guest": 19}, "lowest_empty_orbital": {"eV": 3.31, "percent_on_the_guest": 29}}, "-2": {"nearest_atoms_Å": {"N": [2.23, 2.23, 2.24, 2.24]}, "guest_off_its_site_Å": 0.1, "largest_move_of_a_host_atom_Å": 0.37, "the_cell's_moment_μB": 0, "highest_filled_orbital": {"eV": 1.33, "percent_on_the_guest": 23}, "lowest_empty_orbital": {"eV": 7.16, "percent_on_the_guest": 3}}}}}, "structure": {"host": {"relaxed_in": "r²SCAN", "relaxed_by": "our DFT code", "cell": {"a": 10.019, "b": 6.231, "c": 7.364, "beta": 132.87}, "sites": [["Ga", "2a", 0, 0, 0], ["Al", "2a", 0.0854, 0, 0.6667], ["Al", "2a", 0.5012, 0, 0.0005], ["Al", "2a", 0.5827, 0, 0.666], ["Al", "4b", 0.2511, 0.2502, 0.5008], ["Al", "4b", 0.3348, 0.2494, 0.1681], ["N", "2a", 0.3109, 0, 0.0007], ["N", "2a", 0.3929, 0, 0.6667], ["N", "2a", 0.8052, 0, 1], ["N", "2a", 0.8928, 0, 0.6602], ["N", "4b", 0.0613, 0.2506, 0.5008], ["N", "4b", 0.1471, 0.2548, 0.1709]], "starting_structure": "an ordered model of a disordered alloy, made by putting other elements into a structure from the Materials Project or the Crystallography Open Database and relaxing it with the learned potential PET-OMat"}, "defect_in_r²SCAN": {"supercell_vectors_Å": [[-5.009, -6.231, -5.396], [5.009, -6.231, 5.396], [-5.01, -6.231, 5.398]], "the_16_nearest_atoms_from_the_guest_by_charge_Å": {"-1": [["N", -2.13, 0.0, 0.02], ["N", 0.7, 0.0, -2.06], ["N", 0.68, -1.78, 1.06], ["N", 0.68, 1.78, 1.06], ["N", 3.09, 0.0, 0.02], ["Al", -2.52, 0.0, -1.81], ["Al", 2.5, -1.57, 0.94], ["Al", -2.5, -1.57, 0.94], ["Al", 2.5, 1.58, 0.94], ["Al", -2.5, 1.58, 0.94], ["Al", 2.53, 0.0, -1.81], ["Al", 0.01, -1.56, -2.7], ["Al", 0.01, 1.56, -2.7], ["Al", 0.02, -3.12, 0.03], ["Al", 0.02, 3.13, 0.03], ["Al", 0.01, -1.58, 2.74]], "-2": [["N", -2.22, 0.0, 0.02], ["N", 0.86, 0.0, -2.07], ["N", 0.84, 1.79, 1.08], ["N", 0.84, -1.79, 1.08], ["Al", -2.42, 0.0, -1.79], ["Al", -2.41, 1.56, 0.94], ["Al", -2.41, -1.56, 0.94], ["Al", 0.14, -1.54, -2.68], ["Al", 0.14, 1.54, -2.68], ["Al", 0.14, 3.1, 0.05], ["Al", 0.14, -3.1, 0.05], ["Al", 0.14, 1.58, 2.73], ["Al", 0.14, -1.58, 2.73], ["Al", 2.64, -1.56, 0.94], ["Al", 2.64, 1.56, 0.94], ["Al", 2.67, 0.0, -1.78]]}}}, "notes": {"on all the methods": ["Charges from +4 to −4 were calculated, in a supercell of 64 atoms whose images lie 9.6 Å apart. There, at one mean-value k-point, away from Γ, VASP relaxed 102 defect structures with PBEsol, and then, with r²SCAN, the best at each charge that the defect held. A relaxation stops, often at its first step in the second functional, once it is predicted to gain under 4 meV more in the first or 8 meV in the second (16 after its first step), and that gain is counted. One that runs out of steps may have up to 50 meV left. The size correction (after Kumagai and Oba) uses a static permittivity of 8.0 to 9.3 by axis. Of the structures in PBEsol, 44 began from random distortions, at charges of +4, +3, +2, +1, 0, −1 and −2. Where PBEsol left other forms near the best there, the lowest few were relaxed in r²SCAN too. Last, five in PBEsol began from the best structure of a nearby charge. That stage found no clearly lower state that is counted.", "Only the nearest neighbours are listed, so longer bonds may be left out.", "Every value leaves out spin–orbit coupling, which in r²SCAN hardly changes the host's gap.", "The host was relaxed with its symmetry kept. On a coarser k-mesh that both codes took, VASP's gap with the supercell's PAW files differs from our DFT code's in HSE06 by −0.008 eV (−0.2%), and in DD-RSH-CAM by −0.045 eV (−0.7%). The conduction-band bottom is set by our DFT code's gap, so depths below it from VASP's cells would change by as much against VASP's own.", "DD-RSH-CAM's share of exact exchange comes from the electronic permittivity in r²SCAN, and wasn't made self-consistent. Fitted to the screening in the random-phase approximation on r²SCAN's bands, its inverse range is 1.44 Å⁻¹.", "The search can still miss a lower structure. In 91 settled defects of a random sample, twelve further random starting structures at each charge that they held lowered the least energy at some Fermi level by over 0.1 eV in 11, in r²SCAN's first supercell. The median of those falls was 0.4 eV (17% of the gap), and the largest 1.9 eV. Counting unstable charges too, 27 of 424 states fell by over 0.1 eV. This record's values include no such further random structures.", "To scale any error here, 0.1 eV is 1.9% of this crystal's gap in HSE06. The tests and other runs of ours that the methods' notes cite mostly used earlier builds of the programs."], "on r²SCAN": ["Aligned by the mean electrostatic potential, HSE06's valence-band top lies 0.63 eV below r²SCAN's, and its conduction-band bottom 0.11 eV above r²SCAN's, whose gap is 4.48 eV with the supercell's settings. Unless it is said below, a deep level stays put while those edges move, so its depth changes by that edge's shift.", "With r²SCAN, VASP also relaxed the states that are stable or nearly so in a larger supercell, of 128 atoms whose images lie 11.8 Å apart, and corrected them likewise. That changed their energies by 0.00 eV at −1, +0.01 eV at −1 with the hole trapped and +0.02 eV at −2. The results include those changes, while the structures and the relaxation that follows a capture are the first cell's. Any other charge takes the change of the nearest one that was repeated without a trapped carrier. Counting from the valence-band top, the first cell alone gave (0/−1) not settled; (−1/−2) at 2.90 eV.", "The level (0/−1) isn't given: a further hole may well be held like the one before it, but this method can't show how deeply. At the level (−1/−2) the hole is localised on and around one Ag (one with 4 N neighbours). Its energy is taken from the orbital that it empties, in the distorted cell with that orbital filled, since r²SCAN would spread it out, and moves with the valence-band top from r²SCAN to HSE06. It isn't known whether the defect can turn positive.", "At a charge of −2, it has 4 N at 2.22 to 2.25 Å, where Ga had 4 N at 1.94 Å. At a charge of −1 the defect has the localised hole. 52% of its orbital is on one Ag, with 22% on one N nearby. The Ag's 4 bonds to N, of 2.22 to 2.25 Å, shorten by between 0.06 and 0.09 Å.", "These energies put the crystal 2 meV per atom above its competing phases of other formulas, which is within the functional's error, so it is taken as level with them, which narrows the chemical potentials' range or fixes them.", "At a charge of −1 the defect can capture an electron from the conduction-band bottom, which frees 2.32 eV. The atoms then move, by 1.6 amu^½ Å in mass-weighted distance, and give 0.62 eV to phonons, so the emission peaks at 1.70 eV. Of that relaxation, 0.24 eV is the correction for the cell's size, mostly for the ions' polarisation beyond it. The motion and its forces are only those within the cell. By the forces that set off that motion, the phonons' mean energy is 77 meV, and so the Huang–Rhys factor is 8.0. That makes the band 0.51 eV wide at half its height in the cold, and 0.54 eV at 300 K. The two states' parabolas cross 1.2 eV up, which is the classical barrier to capture without light. Any error in HSE06's gap passes into these energies. Stiff modes rule the phonons' mean energy, so the Huang–Rhys factor is a lower bound. This isn't the light of a transition within Ag's own d or f shells, which wasn't calculated. In our tests of an earlier version of this method in GaN, emission peaks were 0.15 to 0.9 eV too low, or 4 to 26% of its gap.", "Where Ag has a partly filled d or f shell, its levels are less sure, since r²SCAN misplaces such a shell.", "These further numbers aren't settled. States at a charge of +1 and 0 aren't counted, since this method can't put a further, loosely held hole on the same footing as the trapped first one. If they are counted, then by r²SCAN's own states, at +4, +3, +2, +1, 0, −1, −2 and −4, without the trapped one, (+1/0) lies 1.17 eV above the valence-band top, and (0/−1) lies 2.04 eV above the valence-band top.", "These numbers aren't settled, and are only for information. With the Fermi level at the valence-band top, the formation energy came out at 7.71 eV or less at a charge of 0. A bound isn't a run's energy, but that of the next charge with a weakly bound carrier added.", "With the Fermi level at the valence-band top, the formation energy is 24.37 eV at a charge of −4. By these runs that charge is never stable, and in a larger cell the defect may not keep it.", "N₂ is taken as no richer than at 1000 K and 1 bar, and all else is at 0 K.", "The supercell's shape and volume were held, and the strain around this Ag reaches its images, so the formation energies may be too high or too low.", "HSE06 often makes so wide a gap too narrow, by a few tenths of an eV or, in the widest, by over 2 eV, so levels may lie further from one edge or both than is given, and one just inside the true gap may be missed. The edges' error also passes into the formation energies of charged states, and of those with a shallow or localised carrier.", "The chemical potentials rest on energies at 0 K in r²SCAN, by our DFT code, of the elements, the host and any competing phases, each relaxed within its symmetry and searched for lower magnetic states in small cells. Those phases were picked from lists of known and predicted crystals by earlier calculations and learned potentials' estimates, so one may have been missed. Unmeasured cells that seem to be only the host with a little of the guest weren't counted."], "on HSE06": ["Our DFT code then relaxed the perfect cell and ten of the defect's structures in HSE06, on the same lattice. The perfect cell's atoms moved by up to 0.01 Å, which gained 0.01 eV, and the defect's structures were given the same moves beforehand. The valence-band top and the gap of 5.23 eV are HSE06's by our DFT code for the crystal's own cell, whose atoms were relaxed likewise, but on a k-mesh and with its symmetry kept. That hardly changed the gap.", "At each structure's end our DFT code searched for a lower electronic state, with the net spin free. The atoms were held in that search, so it can miss a state that is lower only once they have moved. At a charge of +2 the state that counts is that search's, with two unpaired electrons, and lies 0.54 eV below the state with no net spin from which the search began, which is part of its gain on relaxing.", "At a charge of 0 the defect was also relaxed from this hybrid's state at a charge of −1, with a further hole put on another N nearby, which gave the state that counts, whose gain on relaxing is from there. It takes the larger supercell's change at −1, whatever is said of its own charge.", "With r²SCAN, VASP also relaxed the states that are stable or nearly so in a larger supercell, of 128 atoms whose images lie 11.8 Å apart, and corrected them likewise. That changed their energies by +0.01 eV at −1 and +0.02 eV at −2. HSE06 wasn't run in that cell, and its energies at those charges are given the same changes. Any other charge takes the change of the nearest one that was repeated without a trapped carrier. Where its own hole is spread and not trapped, that state takes the change of the one without it.", "As the Fermi level rises through the gap, the defect's charge goes from +1 to 0, then −1, then −2. (+1/0) lies 0.94 eV above the valence-band top and 4.29 eV below the conduction-band bottom. (0/−1) lies 1.73 eV above the valence-band top and 3.50 eV below the conduction-band bottom. (−1/−2) lies 2.46 eV above the valence-band top and 2.76 eV below the conduction-band bottom.", "Counting from the valence-band top, the study from r²SCAN's energies, in the same gap, has (0/−1) not settled; (−1/−2) at 2.91 eV. That study's energy at a charge of −1 isn't plain r²SCAN's, whose self-interaction tends to spread a carrier. The trapped hole's energy is taken from its orbital, as calculated in the same structure without that carrier.", "At a charge of −2, it has 4 N at 2.23 Å, where Ga had 4 N at 1.93 Å. At a charge of −1, with one unpaired electron and 63% of the atoms' spin on one N and one Ag, it has 4 N at 2.14 to 2.18 Å, where Ga had 4 N at 1.93 Å. At a charge of 0, with two unpaired electrons and 75% of the atoms' spin on one Ag and three N, it has 4 N at 2.12 to 2.17 Å, where Ga had 4 N at 1.93 Å. At a charge of +1, with three unpaired electrons and 78% of the atoms' spin on one Ag and four N, it has 4 N at 2.12 Å, where Ga had 4 N at 1.93 Å.", "The defect's own relaxation in HSE06 gained 0.15 eV at +4, 0.10 eV at +3, 0.57 eV at +2, 0.01 eV at +1, 0.55 eV at 0, 0.01 eV at −1, 0.01 eV at −2 and 0.02 eV at −4. With self-interaction taken out, the study in r²SCAN traps a hole 2.91 eV from the valence-band top, at a charge of −1. Methods can differ by half an eV or more on such a carrier, even on one structure.", "At a charge of −1 the defect can capture an electron from the conduction-band bottom, which frees 2.76 eV. The atoms then move, by 1.5 amu^½ Å in mass-weighted distance, and give 0.59 eV to phonons, so the emission peaks at 2.18 eV. Of that relaxation, 0.22 eV is the correction for the cell's size, mostly for the ions' polarisation beyond it. The motion and its forces are only those within the cell. By the forces that set off that motion, the phonons' mean energy is 76 meV, and so the Huang–Rhys factor is 7.7. That makes the band 0.50 eV wide at half its height in the cold, and 0.53 eV at 300 K. The two states' parabolas cross 2.0 eV up, which is the classical barrier to capture without light. Any error in HSE06's gap passes into these energies. Stiff modes rule the phonons' mean energy, so the Huang–Rhys factor is a lower bound. This isn't the light of a transition within Ag's own d or f shells, which wasn't calculated. This hybrid's light, as it's calculated here, wasn't checked against measurement.", "Where Ag has a partly filled d or f shell, its levels are less sure, since its starting structures and spins come from semilocal functionals, and a hybrid too can misplace such a shell.", "HSE06 often makes so wide a gap too narrow, by a few tenths of an eV or, in the widest, by over 2 eV, so levels may lie further from one edge or both than is given, and one just inside the true gap may be missed.", "The search can miss holes that are trapped on separate anions, and the hybrid was given a further start for them only where its notes say so, on one choice of atoms. So a state with several holes may lie lower than any here, by some tenths of an eV or more, which would move or add levels on the valence band's side.", "A further hole began with its spin parallel to the others. "], "on DD-RSH-CAM": ["Our DFT code then relaxed the perfect cell and ten of the defect's structures in DD-RSH-CAM, on the same lattice. The perfect cell's atoms moved by up to 0.01 Å, which gained 0.00 eV, and the defect's structures were given the same moves beforehand. The valence-band top and the gap of 5.99 eV are DD-RSH-CAM's by our DFT code for the crystal's own cell, whose atoms were relaxed likewise, but on a k-mesh and with its symmetry kept. That hardly changed the gap. DD-RSH-CAM's share of exact exchange falls from 100% at short range to 23% at long range, which is the inverse of the crystal's electronic permittivity, and is half way between at 0.3 Å.", "At each structure's end our DFT code searched for a lower electronic state, with the net spin free. The atoms were held in that search, so it can miss a state that is lower only once they have moved. At a charge of +2 the state that counts is that search's, with two unpaired electrons, and lies 1.05 eV below the state with no net spin from which the search began, which is part of its gain on relaxing.", "At a charge of 0 the defect was also relaxed from this hybrid's state at a charge of −1, with a further hole put on another N nearby, which gave the state that counts, whose gain on relaxing is from there. It takes the larger supercell's change at −1, whatever is said of its own charge.", "With r²SCAN, VASP also relaxed the states that are stable or nearly so in a larger supercell, of 128 atoms whose images lie 11.8 Å apart, and corrected them likewise. That changed their energies by +0.01 eV at −1 and +0.02 eV at −2. DD-RSH-CAM wasn't run in that cell, and its energies at those charges are given the same changes. Any other charge takes the change of the nearest one that was repeated without a trapped carrier. Where its own hole is spread and not trapped, that state takes the change of the one without it.", "As the Fermi level rises through the gap, the defect's charge goes from +4 to +1, then 0, then −1, then −2. (+4/+1) lies 0.31 eV above the valence-band top and 5.67 eV below the conduction-band bottom. It takes more than one electron at once (negative U), and there the charge +3 lies 0.52 eV higher and +2 lies 0.34 eV higher. (+1/0) lies 1.58 eV above the valence-band top and 4.41 eV below the conduction-band bottom. (0/−1) lies 2.30 eV above the valence-band top and 3.69 eV below the conduction-band bottom. (−1/−2) lies 2.95 eV above the valence-band top and 3.04 eV below the conduction-band bottom.", "Counting from the valence-band top, the study from r²SCAN's energies, in HSE06's gap of 5.2 eV, has (0/−1) not settled; (−1/−2) at 2.91 eV. That puts (−1/−2) 2.32 eV below HSE06's conduction-band bottom. That study's energy at a charge of −1 isn't plain r²SCAN's, whose self-interaction tends to spread a carrier. The trapped hole's energy is taken from its orbital, as calculated in the same structure without that carrier.", "At a charge of −2, it has 4 N at 2.23 Å, where Ga had 4 N at 1.94 Å. At a charge of −1, with one unpaired electron and 66% of the atoms' spin on one N and one Ag, it has 4 N at 2.15 to 2.19 Å, where Ga had 4 N at 1.94 Å. At a charge of 0, with two unpaired electrons and 79% of the atoms' spin on three N and one Ag, it has 4 N at 2.13 to 2.18 Å, where Ga had 4 N at 1.94 Å. At a charge of +1, with three unpaired electrons and 80% of the atoms' spin on one Ag and four N, it has 4 N at 2.15 Å, where Ga had 4 N at 1.94 Å. At a charge of +4, it has 3 N at 2.14 to 2.22 Å, where Ga had 4 N at 1.94 Å (of which 1 N is now 2.80 Å away), and lies 0.7 Å off the site, and one N atom has moved 2.4 Å off its site, and two N have formed a bond of 1.10 Å.", "The defect's own relaxation in DD-RSH-CAM gained 0.39 eV at +4, 0.27 eV at +3, 1.10 eV at +2, 0.03 eV at +1, 0.48 eV at 0, 0.02 eV at −1, 0.01 eV at −2 and 0.02 eV at −4. With self-interaction taken out, the study in r²SCAN traps a hole 2.91 eV from the valence-band top, at a charge of −1. Methods can differ by half an eV or more on such a carrier, even on one structure.", "At a charge of −1 the defect can capture an electron from the conduction-band bottom, which frees 3.04 eV. The atoms then move, by 1.5 amu^½ Å in mass-weighted distance, and give 0.64 eV to phonons, so the emission peaks at 2.40 eV. Of that relaxation, 0.24 eV is the correction for the cell's size, mostly for the ions' polarisation beyond it. The motion and its forces are only those within the cell. By the forces that set off that motion, the phonons' mean energy is 77 meV, and so the Huang–Rhys factor is 8.4. That makes the band 0.52 eV wide at half its height in the cold, and 0.55 eV at 300 K. The two states' parabolas cross 2.2 eV up, which is the classical barrier to capture without light. Any error in DD-RSH-CAM's gap passes into these energies. Stiff modes rule the phonons' mean energy, so the Huang–Rhys factor is a lower bound. This isn't the light of a transition within Ag's own d or f shells, which wasn't calculated. This hybrid's light, as it's calculated here, wasn't checked against measurement.", "Where Ag has a partly filled d or f shell, its levels are less sure, since its starting structures and spins come from semilocal functionals, and a hybrid too can misplace such a shell.", "The search can miss holes that are trapped on separate anions, and the hybrid was given a further start for them only where its notes say so, on one choice of atoms. So a state with several holes may lie lower than any here, by some tenths of an eV or more, which would move or add levels on the valence band's side.", "A further hole began with its spin parallel to the others. "]}, "run_times": ["HSE06 single point, with a search for lower states, in our DFT code, 2 runs (64 atoms): 74 to 99 s each on 8 vCPUs (AMD EPYC, Intel Xeon).", "HSE06 relaxation, with a search for lower states, in our DFT code, 11 runs (64 atoms): 53 to 1,445 s each on 8 vCPUs (AMD EPYC, Intel Xeon).", "HSE06 band edges of the host in our DFT code (16 atoms): 16 s on 16 vCPUs (AMD EPYC).", "HSE06 relaxation of the host's own cell in our DFT code (16 atoms): 155 s on 8 vCPUs (Intel Xeon).", "HSE06 band edges of the host in our DFT code (16 atoms): 84 s on 8 vCPUs (Intel Xeon).", "DD-RSH-CAM single point, with a search for lower states, in our DFT code, 2 runs (64 atoms): 69 to 124 s each on 8 vCPUs (AMD EPYC).", "DD-RSH-CAM relaxation, with a search for lower states, in our DFT code, 11 runs (64 atoms): 70 to 2,888 s each on 8 vCPUs (AMD EPYC, Intel Xeon).", "DD-RSH-CAM band edges of the host in our DFT code (16 atoms): 28 s on 16 vCPUs (AMD EPYC).", "DD-RSH-CAM relaxation of the host's own cell in our DFT code (16 atoms): 94 s on 8 vCPUs (AMD EPYC).", "DD-RSH-CAM band edges of the host in our DFT code (16 atoms): 79 s on 8 vCPUs (AMD EPYC).", "HSE06 single point of a reference in our DFT code, 2 runs (1 to 4 atoms): 20 to 38 s each on 8 vCPUs (AMD EPYC).", "r²SCAN single point, with a search for lower states, in our DFT code, 3 runs (64 atoms): 20 to 25 s each on 8 vCPUs (AMD EPYC).", "r²SCAN single point of a reference in our DFT code, 2 runs (1 to 4 atoms): 4 to 7 s each on 8 vCPUs (AMD EPYC)."]}